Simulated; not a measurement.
{"formula": "HfTi3N4", "space_group": "Pm-3m", "property": "thermal expansion", "method": {"name": "the quasi-harmonic approximation to first order (Grüneisen's relation), by finite displacements in r²SCAN", "program": "The DFT code for the forces and stresses, with our own scripts for the phonons and their sums", "known_error": "In our test of r²SCAN on 24 metals, mostly elements, the mean coefficient near 300 K was typically 10% from the measured one, and nine in ten were within 27%."}, "notes": ["The phonons are frozen waves at 2 special wavevectors, in supercells of up to 16 atoms, with the crystal pulled and pushed by up to 0.8%.", "The modes and the stiffness are kept as at 0 K, so above 300 K a real crystal's coefficient usually rises further than these do.", "The full quasi-harmonic approximation, which lets the crystal soften as it swells, is no surer than the first order. Here the full approximation takes each frequency as a straight line in the strain. In our test on seven cubic crystals, a fifth to a third of its rise over the first-order value came from that simplification.", "In our test, a finer set of wavevectors typically moved the Grüneisen parameter of a group of modes by under 0.1, but by up to 0.4, and its mean frequency by up to 6%.", "The listed modes are at the volume of 0 K, and their Grüneisen parameters are for pressure from all sides. A single mode's is less sure than a group's, above all at a low frequency.", "Left out are defects, melting and other changes of phase, and any anharmonicity beyond the modes' shift with strain.", "A mean coefficient is over the directions, and at one temperature unless a range is named. The bulk moduli are Reuss's bound. Those at 0 and 300 K are the static lattice's at those temperatures' volumes, so they have only the softening that comes from swelling. The modes are grouped by frequency, and their Grüneisen parameters are weighted by heat capacity. Those, the thermal pressures and any compliances are at the volume of 0 K with zero-point motion, and the mean coefficient is the thermal pressure over three times the modulus there.", "The values leave out spin–orbit coupling."], "caution": "The crystal's structure or ground state is in some doubt; see the notes after the results.", "values": {"mean_linear_expansion_at_300_K_1e-6_per_K": 8.2, "mean_linear_expansion_by_temperature_1e-6_per_K": {"100 K": 3.7, "200 K": 6.7, "300 K": 8.2, "400 K": 9.0, "500 K": 9.4, "700 K": 9.9, "1000 K": 10.2, "1300 K": 10.4}, "mean_linear_expansion_from_300_to_1000_K_1e-6_per_K": 9.6, "fully_quasi_harmonic_expansion_at_300_K_1e-6_per_K": 8.7, "electrons_part_of_expansion_1e-6_per_K": 0.1, "mean_gruneisen_parameter_at_300_K": 2.15, "mean_frequency_by_half_of_the_modes_cm-1": {"lower": 194, "upper": 513}, "gruneisen_parameter_by_half_of_the_modes": {"lower": 2.4, "upper": 1.8}, "part_of_mean_expansion_by_half_of_the_modes_1e-6_per_K": {"lower": 5.4, "upper": 2.8}, "thermal_pressure_at_300_K_MPa_per_K": 6.9, "zero_point_swelling_percent_of_volume": 0.7, "volume_at_300_K_Å3_per_atom": 10.23, "density_at_300_K_g_per_cm3": 7.68, "static_bulk_modulus_GPa": 285, "bulk_modulus_at_0_K_GPa": 278, "bulk_modulus_at_300_K_GPa": 274, "heat_capacity_at_constant_pressure_at_300_K_J_per_K_mol_atoms": 19.9, "specific_heat_at_300_K_J_per_g_K": 0.421, "electrons_part_of_heat_capacity_J_per_K_mol_atoms": 0.3, "calculated_wavevectors": [{"at": "X", "percent_of_zone": 50.0, "modes_as_cm-1_and_gruneisen_parameter": [[127, 0.6], [127, 0.6], [133, 4.1], [155, 4.3], [183, 2.73], [194, 0.86], [194, 0.86], [228, 2.71], [262, 1.79], [262, 1.79], [263, 1.21], [263, 1.21], [448, 2.26], [448, 2.26], [465, 1.62], [473, 1.92], [473, 1.92], [474, 1.74], [474, 1.74], [488, 1.79], [489, 1.65], [608, 1.79], [608, 1.79], [673, 1.62]]}, {"at": "M", "percent_of_zone": 50.0, "modes_as_cm-1_and_gruneisen_parameter": [[100, 8.9], [131, 3.4], [131, 3.4], [146, 0.6], [161, 3.9], [186, 3.21], [217, 2.69], [224, 1.45], [225, 2.09], [225, 2.09], [262, 0.93], [262, 0.93], [440, 2.21], [452, 2.0], [452, 2.0], [465, 1.8], [465, 1.8], [467, 1.71], [494, 1.55], [503, 1.63], [503, 1.63], [595, 1.87], [660, 1.68], [696, 1.52]]}]}, "structure": {"cell": {"a": 4.325}, "sites": [["Hf", "1a", 0, 0, 0], ["Ti", "3c", 0, 0.5, 0.5], ["N", "1b", 0.5, 0.5, 0.5], ["N", "3d", 0.5, 0, 0]], "relaxed_in": "r²SCAN", "starting_structure": "an ordered model of a disordered alloy, made by putting other elements into a structure from the Materials Project or the Crystallography Open Database and relaxing it with the learned potential PET-OMat"}, "ground_state": {"method": "r²SCAN", "program": "dft", "energy_above_hull_meV_per_atom": 37, "magnetic_order": "none"}, "notes_on_the_results": {"notes": ["The wavevectors were chosen by the learned potentials PET-OMAD and PET-MAD, which give 8.2 and 6.5 × 10⁻⁶/K for the mean coefficient, on structures that the potentials relaxed and DFT didn't. In our tests such a set typically missed a denser one's mean coefficient by 1%, and one time in ten by 4%.", "No mode at these wavevectors has a negative Grüneisen parameter.", "In DFT the crystal has no imaginary mode at the wavevectors that were calculated for these numbers, near the volume that zero-point motion gives it. The electrons are smeared by 0.25 eV, which can hide an instability that comes from states near the Fermi level. The crystal is stable throughout the zone in the learned potentials PET-OMAD, PET-MAD and PET-OMat, on structures that the potentials relaxed and DFT didn't.", "A separate calculation of its harmonic spectrum, by frozen waves, found no imaginary mode at its own wavevectors.", "The remaining notes are on the crystal's structure and ground state.", "Another structure of this formula, one from Alexandria in space group Cmmm, lies 6 meV per atom below the crystal."]}, "run_times": {"this_property": ["The learned potential PET-OMAD, relaxation, and quasi-harmonic phonons in supercells (8-atom unit cell): 51 s on 4 vCPUs (Intel Xeon).", "The learned potential PET-MAD, relaxation, and quasi-harmonic phonons in supercells (8-atom unit cell): 64 s on 4 vCPUs (Intel Xeon).", "The learned potential PET-OMat, relaxation, and quasi-harmonic phonons in supercells (8-atom unit cell): 52 s on 4 vCPUs (Intel Xeon).", "r²SCAN single point, 6 runs (8 atoms, 1,024 k-points): 9 to 13 s each on 4 vCPUs (AMD EPYC), summing to 72 s.", "r²SCAN single point, 10 runs (16 atoms, 160 k-points): 16 to 25 s each on 16 vCPUs (AMD EPYC), summing to 3.4 min.", "Together these used 70 vCPU-minutes."]}}